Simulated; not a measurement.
{"formula": "ZnV2O2F8", "space_group": "P-1", "property": "electric field gradients and quadrupole couplings", "method": {"name": "r²SCAN+rVV10", "program": "dft", "known_error": "In our tests on 74 crystals, 83 quadrupole couplings of various elements lay typically 10% from the measured ones, and within 25% four times in five, though small ones can be far off."}, "notes": ["The gradients are for atoms at rest. Vzz is the tensor's principal value of largest size. A coupling is the size of eQVzz/h, for the isotope's tabulated quadrupole moment Q (Stone, IAEA, INDC(NDS)-0833, 2021). A site's number counts its element's sites in the structure's order.", "The remaining notes are on the crystal's structure and ground state.", "In our tests on thirteen oxides of pentavalent V, the gap in r²SCAN was from 13% narrower than the measured one to 30% wider, and more often wider."], "caution": "The crystal's structure or ground state is in some doubt; see the notes after the results.", "structure": {"cell": {"a": 5.179, "b": 5.351, "c": 6.692, "alpha": 78.01, "beta": 80.04, "gamma": 74.88}, "sites": [["Zn", "1a", 0, 0, 0], ["V", "2i", 0.3657, 0.3536, 0.2285], ["O", "2i", 0.3658, 0.301, 0.4651], ["F", "2i", 0.1, 0.6567, 0.1935], ["F", "2i", 0.1221, 0.1752, 0.195], ["F", "2i", 0.3702, 0.9283, 0.8461], ["F", "2i", 0.3895, 0.4503, 0.8652]], "relaxed_in": "r²SCAN+rVV10", "starting_structure": "a guess, made by putting other elements into another crystal's structure, and relaxing or resizing it with learned potentials"}, "values": {"sites": {"Zn": {"Vzz_1e21_V_per_m2": -0.92, "asymmetry": 0.44, "isotope": "67Zn", "quadrupole_coupling_size_MHz": 2.71, "highest_NQR_line_MHz": 0.784}, "V": {"Vzz_1e21_V_per_m2": -2.68, "asymmetry": 0.74, "Vzz_axis": "towards a neighbouring O", "isotope": "51V", "quadrupole_coupling_size_MHz": 3.37, "highest_NQR_line_MHz": 0.68}, "O": {"Vzz_1e21_V_per_m2": -2.1, "asymmetry": 0.34, "isotope": "17O", "quadrupole_coupling_size_MHz": 1.3, "highest_NQR_line_MHz": 0.381}, "F1": {"Vzz_1e21_V_per_m2": 11.0, "asymmetry": 0.22}, "F2": {"Vzz_1e21_V_per_m2": 10.9, "asymmetry": 0.14}, "F3": {"Vzz_1e21_V_per_m2": 11.3, "asymmetry": 0.36}, "F4": {"Vzz_1e21_V_per_m2": 7.92, "asymmetry": 0.04}}}, "ground_state": {"method": "r²SCAN+rVV10", "program": "dft", "energy_above_hull_meV_per_atom": 0, "magnetic_order": "none"}, "notes_on_the_results": {"notes": ["By Löwdin's projections, V's d orbitals hold 3.07 electrons, and dxy + dx²−y² − (dxz + dyz)/2 − dz² is −0.53, with z along the axis of Vzz. These counts move charge from anions to cations, so they compare only between sites with like neighbours, and to about 0.03 electron. A positive imbalance makes Vzz more positive, but uneven p orbitals, which aren't counted, often outweigh it.", "The remaining notes are on the crystal's structure and ground state.", "The crystal's relaxation moved far from the starting structure."]}, "run_times": {"this_property": ["r²SCAN+rVV10 single point with electric field gradients (13 atoms, 245 k-points): 13 s on 16 vCPUs (AMD EPYC).", "r²SCAN+rVV10 single point (13 atoms, 245 k-points): 15 s on 16 vCPUs (AMD EPYC).", "Together these used 7.5 vCPU-minutes."]}}